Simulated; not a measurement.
{"material": "amorphous SiO₂/largely crystalline HfO₂ with an oxide layer of 75% Sn and 25% Ga", "family": "dipole layers between amorphous silica and largely crystalline hafnia", "design": {"dopant": "Sn", "codopant": "Ga", "share": 25}, "added_cations_1e14_per_cm2": {"Ga": 1.81, "Sn": 5.44}, "method": "Learned potentials made this structure. NEP89 quenched the two films, and PET-MAD relaxed them, and then, with every mass set to 25 u, melted the middle of the stack at 5000 K, held it at 3200 K for 4.5 ps, cooled it to 1400 K in 9 ps and then to 100 K, and relaxed it. r²SCAN at 500 eV (PAW, Γ point, dipole correction) then relaxed it for up to 12 steps, towards 0.12 eV/Å. Atoms tagged 0 stayed where the potentials put them, and those tagged 2 moved as one body. The undoped stacks' and crystalline oxides' values were calculated beforehand in the DFT code, with the same PAW files. A threshold shift is the vacuum step of a blank, which is the same stack with a layer of HfO₂, less this stack's.", "check_against_measurements": "This method missed its check: for six elements, differences between mean shifts were 0.32 V off, where 0.25 was allowed and predicting no change gives 0.44. That supports a large change's direction, and not its size. The other quantities are unchecked. No measured shift was compared for Ga. No measured shift was compared for Sn.", "limits": "There is no silicon channel, gate metal or fixed charge, and the layer was put at the interface by hand. The potentials have no explicit long-range electrostatics. PET-MAD's energies favour large dipoles more than r²SCAN's do, so it probably exaggerates differences between layers. The slab's free faces can set its gap. The melt's height is fixed by an assumed volume for each oxide, which the added thickness mostly repeats.", "note": "This is one small glass. Its step scatters from glass to glass by 0.6 to 1.2 V, depending on the layer, so only the mean of many is a prediction. A state's shares are as the DFT code divides it among the atoms, and another division would give other shares.", "zero_of_the_shifts": "The blank only adds HfO₂ to HfO₂, which should shift nothing, yet its vacuum step lies 0.26 ± 0.05 V from that of the stack with no layer, for an unknown cause. So the zero of these shifts is unsure by about that much, and those from the blank were mostly more negative than the measured ones.", "threshold_shift_of_all_cells_V": {"mean": 0.114, "standard_error": 0.069, "cells": 120, "mean_from_the_stack_with_no_layer": 0.375}, "left_out_of_the_mean_because": "the gap was under 0.2 eV", "r2SCAN": {"vacuum_step_hafnia_less_silica_eV": -0.678, "slab_gap_eV": 0.033, "highest_filled_state_shares": {"O": 0.9, "Si": 0.0, "Hf": 0.04, "Sn": 0.06, "Ga": 0.0}, "lowest_empty_state_shares": {"O": 0.84, "Si": 0.01, "Hf": 0.02, "Sn": 0.13, "Ga": 0.0}, "threshold_shift_V": -0.914, "largest_force_left_eV_per_angstrom": 0.05, "dopants": {"Ga": {"effective_coordination_number": 3.93, "oxygen_bond_angstrom": 1.84, "share_of_its_oxygens_on_Si": 0.57, "share_of_its_oxygens_on_Hf": 0.43}, "Sn": {"effective_coordination_number": 4.76, "oxygen_bond_angstrom": 2.055, "share_of_its_oxygens_on_Si": 0.28, "share_of_its_oxygens_on_Hf": 0.72}}, "Si_O_Si_bridges": 42, "oxygens_on_one_Si": 12, "O_O_bonds": 0}, "structure_from_the_learned_potentials": {"cell_angstrom": [10.5, 10.5, 29.0], "elements": "O O O Si O Si O Si O O O Si Si O Si O Si O O Si O O O Si Si O O O Si Si O Si O Si O Si O Si O Si O O Si O Si O O O O Si O O O O O O O O O O Si O Si O Si O O O O O Si O O O O O Hf O Hf Hf Hf Hf O O O O Hf O O Hf O O Hf O O Hf O O Hf O O O Hf O O O O Hf O Hf Hf O O O Hf O Hf O Hf O Hf O O Hf O O O O O O O O O O Hf Hf O Hf O Hf O O Hf O O O O O Sn O O O O O O O Ga Sn Sn O Sn O O Ga O Sn Sn", "tags": "00010110010111000001011011011100011010101001101101001010110000110101000111112111221121212222221222112111212122122211121211122221211211212212211211111111111111111111111", "positions_angstrom": [[5.747, 2.725, 7.576], [1.735, 3.892, 5.607], [0.318, 4.396, 7.754], [6.345, 2.978, 9.107], [6.294, 5.914, 7.436], [6.343, 4.776, 12.899], [1.421, 4.488, 10.366], [0.259, 4.372, 6.126], [9.318, 0.576, 5.346], [8.929, 7.04, 11.831], [5.131, 6.697, 5.34], [1.314, 9.446, 11.926], [0.409, 5.132, 9.244], [0.479, 2.663, 13.656], [8.843, 1.992, 6.006], [10.344, 5.91, 5.723], [7.461, 5.685, 8.538], [9.013, 8.357, 5.986], [1.593, 8.544, 7.71], [5.926, 9.826, 11.446], [6.5, 4.325, 5.385], [5.555, 9.206, 9.923], [0.874, 0.482, 12.157], [5.953, 2.95, 5.987], [1.596, 8.101, 9.266], [5.674, 8.573, 12.447], [3.918, 0.04, 8.572], [9.507, 5.163, 10.051], [10.075, 7.048, 12.964], [4.305, 8.988, 8.938], [9.634, 3.344, 5.516], [9.035, 6.769, 6.188], [1.346, 0.962, 8.378], [1.822, 5.133, 11.85], [5.625, 10.281, 17.011], [6.416, 5.857, 5.807], [0.858, 8.976, 10.408], [2.049, 9.017, 6.227], [7.152, 1.779, 9.834], [10.226, 0.905, 8.409], [7.244, 6.443, 9.939], [4.352, 7.884, 7.679], [3.193, 3.701, 6.335], [0.97, 6.635, 9.115], [8.354, 5.805, 10.996], [0.735, 9.336, 5.37], [3.133, 8.247, 9.761], [7.622, 4.683, 11.854], [9.304, 1.963, 7.575], [8.277, 1.067, 10.775], [8.743, 6.346, 7.76], [9.842, 10.011, 7.682], [0.56, 5.805, 12.66], [4.4, 3.028, 5.422], [9.619, 0.451, 14.074], [3.531, 5.275, 6.816], [5.167, 3.536, 10.033], [2.832, 6.386, 11.548], [7.236, 1.981, 5.671], [2.794, 10.474, 6.334], [9.833, 9.723, 6.082], [7.792, 6.409, 5.232], [10.26, 1.429, 12.967], [8.992, 1.86, 12.003], [3.943, 6.858, 6.443], [9.603, 0.806, 9.867], [7.516, 4.09, 8.855], [9.513, 4.919, 15.363], [2.828, 7.73, 5.629], [3.059, 2.506, 7.458], [2.815, 0.906, 7.687], [7.526, 10.228, 11.331], [9.457, 7.275, 14.414], [2.134, 2.594, 20.082], [5.113, 0.625, 11.954], [6.809, 2.284, 17.841], [0.365, 5.467, 23.337], [9.446, 5.322, 19.903], [0.362, 3.728, 19.575], [7.394, 1.511, 19.6], [2.116, 8.131, 22.233], [7.364, 5.468, 23.337], [1.879, 6.792, 16.967], [3.884, 6.903, 14.631], [7.366, 6.72, 21.754], [0.301, 9.142, 16.491], [9.114, 8.131, 22.236], [5.546, 2.754, 20.062], [7.363, 3.996, 21.95], [5.611, 2.88, 22.24], [0.364, 9.246, 21.95], [9.113, 4.32, 23.765], [7.366, 0.215, 23.343], [7.362, 1.469, 21.762], [7.408, 4.951, 17.746], [0.364, 0.214, 23.344], [5.619, 9.568, 23.765], [2.114, 4.317, 23.767], [3.846, 6.49, 19.632], [3.295, 10.257, 18.687], [7.367, 9.248, 21.946], [9.077, 2.642, 20.108], [5.556, 3.987, 18.217], [0.509, 8.968, 18.866], [5.609, 1.512, 23.716], [2.8, 9.09, 12.41], [2.112, 6.76, 23.705], [0.386, 6.96, 19.652], [5.614, 6.762, 23.707], [3.863, 5.467, 23.336], [4.066, 0.898, 16.236], [3.861, 3.994, 21.947], [9.112, 9.566, 23.768], [9.116, 1.51, 23.716], [7.297, 0.927, 16.332], [8.256, 9.58, 16.064], [3.653, 5.752, 16.211], [2.112, 1.507, 23.718], [9.775, 9.195, 14.874], [5.612, 4.322, 23.762], [9.179, 8.9, 17.963], [5.73, 0.238, 19.728], [2.651, 4.067, 12.668], [2.112, 2.877, 22.242], [0.364, 6.719, 21.752], [3.864, 6.72, 21.752], [2.117, 9.565, 23.763], [5.843, 5.487, 19.651], [9.117, 6.76, 23.709], [9.022, 7.924, 20.071], [5.293, 7.941, 20.174], [0.364, 1.467, 21.76], [3.788, 5.047, 18.204], [2.766, 9.975, 16.085], [9.112, 2.879, 22.241], [2.15, 8.86, 17.608], [3.861, 1.468, 21.76], [5.617, 8.131, 22.233], [2.296, 7.789, 20.073], [3.866, 0.214, 23.343], [3.869, 9.247, 21.949], [4.066, 7.719, 17.857], [3.836, 1.441, 19.602], [0.364, 3.994, 21.95], [9.808, 6.817, 17.783], [2.13, 4.577, 15.528], [4.088, 2.265, 17.755], [6.901, 5.47, 14.234], [0.389, 5.442, 16.587], [5.324, 4.542, 16.231], [5.268, 5.812, 12.162], [1.605, 5.345, 19.692], [5.728, 3.337, 13.087], [3.435, 1.965, 14.512], [0.317, 8.544, 12.907], [8.326, 0.221, 18.373], [2.108, 3.229, 14.188], [4.043, 7.524, 12.798], [5.51, 9.08, 18.579], [0.339, 3.801, 17.681], [4.55, 5.498, 10.172], [5.728, 0.996, 14.968], [7.235, 7.97, 18.235], [5.017, 1.735, 13.398], [7.908, 2.568, 15.492], [7.635, 4.494, 15.782], [7.715, 6.292, 19.405]]}, "structure_after_r2SCAN": {"cell_angstrom": [10.5, 10.5, 29.0], "elements": "O O O Si O Si O Si O O O Si Si O Si O Si O O Si O O O Si Si O O O Si Si O Si O Si O Si O Si O Si O O Si O Si O O O O Si O O O O O O O O O O Si O Si O Si O O O O O Si O O O O O Hf O Hf Hf Hf Hf O O O O Hf O O Hf O O Hf O O Hf O O Hf O O O Hf O O O O Hf O Hf Hf O O O Hf O Hf O Hf O Hf O O Hf O O O O O O O O O O Hf Hf O Hf O Hf O O Hf O O O O O Sn O O O O O O O Ga Sn Sn O Sn O O Ga O Sn Sn", "tags": "00010110010111000001011011011100011010101001101101001010110000110101000111112111221121212222221222112111212122122211121211122221211211212212211211111111111111111111111", "positions_angstrom": [[5.747, 2.725, 7.576], [1.735, 3.892, 5.607], [0.318, 4.396, 7.754], [6.36, 2.959, 9.092], [6.294, 5.914, 7.436], [6.282, 4.471, 12.835], [1.486, 4.274, 10.212], [0.259, 4.372, 6.126], [9.318, 0.576, 5.346], [8.839, 6.557, 12.169], [5.131, 6.697, 5.34], [1.155, 9.169, 11.973], [0.434, 5.052, 9.238], [0.306, 2.347, 13.73], [8.843, 1.992, 6.006], [10.344, 5.91, 5.723], [7.461, 5.685, 8.538], [9.013, 8.357, 5.986], [1.593, 8.544, 7.71], [5.864, 9.667, 11.368], [6.5, 4.325, 5.385], [5.553, 9.071, 9.848], [0.712, 0.186, 12.253], [5.953, 2.95, 5.987], [1.571, 8.041, 9.249], [5.579, 8.407, 12.371], [3.918, 0.04, 8.572], [9.564, 5.062, 10.106], [10.195, 6.616, 13.033], [4.263, 8.973, 8.915], [9.634, 3.344, 5.516], [9.035, 6.769, 6.188], [1.346, 0.962, 8.378], [1.933, 4.797, 11.704], [5.216, 9.664, 16.793], [6.416, 5.857, 5.807], [0.763, 8.815, 10.414], [2.049, 9.017, 6.227], [7.114, 1.748, 9.85], [10.226, 0.905, 8.409], [7.308, 6.348, 10.008], [4.352, 7.884, 7.679], [3.193, 3.701, 6.335], [1.024, 6.544, 9.114], [8.33, 5.53, 11.047], [0.735, 9.336, 5.37], [3.099, 8.232, 9.769], [7.517, 4.339, 11.742], [9.304, 1.963, 7.575], [8.216, 0.945, 10.761], [8.743, 6.346, 7.76], [9.842, 10.011, 7.682], [0.72, 5.522, 12.511], [4.4, 3.028, 5.422], [9.457, 0.078, 14.145], [3.531, 5.275, 6.816], [5.146, 3.532, 9.996], [2.965, 6.057, 11.411], [7.236, 1.981, 5.671], [2.794, 10.474, 6.334], [9.833, 9.723, 6.082], [7.792, 6.409, 5.232], [10.085, 1.107, 13.063], [8.858, 1.607, 12.094], [3.943, 6.858, 6.443], [9.57, 0.795, 9.862], [7.516, 4.09, 8.855], [9.055, 4.244, 15.226], [2.828, 7.73, 5.629], [3.059, 2.506, 7.458], [2.815, 0.906, 7.687], [7.458, 10.077, 11.239], [9.966, 6.665, 14.626], [1.647, 1.942, 19.856], [4.991, 0.442, 11.81], [6.337, 1.667, 17.632], [-0.11, 4.79, 23.135], [8.997, 4.7, 19.677], [-0.102, 3.112, 19.348], [6.92, 0.895, 19.403], [1.641, 7.455, 22.03], [6.889, 4.791, 23.135], [1.48, 6.343, 16.843], [3.723, 6.575, 14.551], [6.89, 6.043, 21.551], [-0.103, 8.868, 16.502], [8.639, 7.454, 22.033], [5.073, 2.107, 19.862], [6.887, 3.319, 21.747], [5.136, 2.203, 22.037], [-0.112, 8.569, 21.747], [8.638, 3.643, 23.562], [6.89, -0.462, 23.141], [6.887, 0.792, 21.559], [6.966, 4.298, 17.698], [-0.111, -0.462, 23.141], [5.144, 8.891, 23.562], [1.639, 3.641, 23.564], [3.372, 5.836, 19.46], [2.894, 9.566, 18.625], [6.892, 8.572, 21.744], [8.639, 1.998, 19.869], [5.065, 3.347, 18.058], [0.022, 8.314, 18.762], [5.134, 0.835, 23.513], [2.617, 8.738, 12.475], [1.637, 6.083, 23.502], [-0.08, 6.306, 19.435], [5.139, 6.086, 23.505], [3.388, 4.791, 23.133], [3.699, 0.33, 16.011], [3.386, 3.318, 21.745], [8.637, 8.89, 23.565], [8.64, 0.833, 23.513], [6.925, 0.295, 16.169], [7.874, 8.908, 15.825], [3.35, 5.422, 16.132], [1.636, 0.831, 23.516], [9.543, 8.77, 14.829], [5.136, 3.645, 23.559], [8.689, 8.271, 17.83], [5.298, -0.395, 19.53], [2.625, 3.654, 12.53], [1.637, 2.2, 22.04], [-0.111, 6.042, 21.55], [3.389, 6.043, 21.55], [1.641, 8.889, 23.56], [5.325, 4.815, 19.514], [8.641, 6.084, 23.507], [8.542, 7.26, 19.862], [4.84, 7.285, 19.966], [-0.111, 0.791, 21.558], [3.328, 4.435, 17.983], [2.387, 9.423, 15.963], [8.637, 2.203, 22.039], [1.702, 8.33, 17.521], [3.386, 0.792, 21.558], [5.142, 7.455, 22.031], [1.829, 7.152, 19.847], [3.391, -0.462, 23.14], [3.394, 8.571, 21.746], [3.676, 7.074, 17.643], [3.37, 0.806, 19.434], [-0.111, 3.318, 21.748], [9.379, 6.281, 17.514], [1.818, 4.315, 15.312], [3.641, 1.624, 17.569], [6.792, 5.132, 14.209], [-0.003, 5.079, 16.242], [4.978, 4.059, 16.065], [5.313, 5.637, 12.145], [1.212, 4.708, 19.535], [5.601, 3.061, 13.057], [3.224, 1.595, 14.379], [0.11, 8.222, 12.876], [7.833, -0.4, 18.16], [1.966, 2.919, 14.077], [4.005, 7.309, 12.8], [5.067, 8.462, 18.388], [-0.01, 3.458, 17.456], [4.667, 5.477, 10.178], [5.418, 0.45, 14.778], [6.769, 7.328, 18.052], [4.833, 1.458, 13.316], [7.535, 1.995, 15.382], [7.146, 3.894, 15.727], [7.193, 5.661, 19.31]]}, "run_times": ["melt and quench of 2 cells with the learned potential PET-MAD, 64 runs (167 atoms): 2,105 to 6,058 s each on 4 vCPUs (AMD EPYC, Intel Xeon).", "r²SCAN relaxation, 128 runs (167 atoms): 113 to 1,350 s each on 16 vCPUs (AMD EPYC, Intel Xeon).", "HSE06 single point, 4 runs (167 atoms): 551 to 1,048 s each on 16 vCPUs (Intel Xeon)."]}